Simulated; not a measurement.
{"material": "amorphous In₁₇Sb₁₃Se₇₀", "family": "selector and phase-change alloys", "design": {"base": "Se", "second": "Sb", "second_percent": 13, "third": "In", "third_percent": 17, "fourth": null, "fourth_percent": 0}, "nominal_atomic_percent": {"In": 17.0, "Sb": 13.0, "Se": 70.0}, "method": "One cell of this glass. A learned potential (a NEP) made a melt of about 100 atoms at 1400 K. The DFT code then cooled it on r²SCAN+rVV10's own forces, from 1200 to 300 K at 14 K/ps under 0.3 GPa, at Γ, with large-core PAW datasets, a cutoff of 300 eV, a smearing of 0.15 eV, steps of 10 fs and a loose convergence of the electrons. It then relaxed the atoms and the volume at 0 K, with its usual datasets. One cell's values scatter about the glass's. The load was chosen to bring six trial glasses near their measured densities when a learned potential cooled them. So fast a quench leaves more disorder than a real glass has, and the composition may really crystallise or unmix. The DFT code calculated the cells in r²SCAN+rVV10 at Γ, without spin. A cell counts as relaxed if no force is over 0.15 eV/Å. A learned potential proposes how the ions follow a strain or a field, and directions in which it slides are pinned. That can leave one cell's modulus a fifth too high. The moduli are Voigt's averages, an upper bound. Neighbours are counted within 0.4 Å of the sum of their covalent radii but not across four-membered rings, and their means are over the atoms. The mean bond length averages each kind of bond's median. The formation energy is from the elements' crystals, in the same build and at the same cutoff but on their own k-meshes, with no correction. The electrons' responses are plain r²SCAN's. ε∞ and the Born charges are by perturbation theory, on a shifted 2×2×2 mesh. The spectrum is the DFT code's, of independent electrons on a 2×2×2 mesh, with the empty bands raised by HSE06's shift. Tauc's line is fitted where α is 100,000 to 400,000 per cm. The index is at 1550 nm, from that spectrum alone. The index leaves out the defects' absorption, below the Tauc gap or under 0.25 eV in r²SCAN. From that cut up to the foot of the range of Tauc's fit, or to 0.2 eV above the cut if that is higher, ε₂ is capped by a curve of Tauc's form, (1 − cut/E)², which is scaled to meet the spectrum there, so that ε₂ falls to zero with no step. That shape is a choice. The cut, and the share of ε₂ that the cap keeps, are the whole glass's. A nearly gapless cell's index can be a fifth from the others'. In plain r²SCAN this cell's gap is 1.09 eV at Γ, but 0.97 eV on the spectrum's mesh, so a gap at Γ overstates its band gap.", "check_against_measurements": "None of these values has been checked against measurements.", "atoms_in_the_cell": {"In": 17, "Sb": 13, "Se": 70}, "density_g_per_cm3": 5.059, "youngs_modulus_gpa": null, "mean_coordination": 2.78, "mean_bond_length_angstrom": 2.6, "formation_energy_ev_per_atom": -0.271, "static_dielectric_constant": 15.81, "refractive_index": 2.89, "tauc_gap_ev": 1.39, "bulk_modulus_gpa": null, "shear_modulus_gpa": null, "electronic_dielectric_constant": 8.665, "hse06_gap_between_levels_at_gamma_ev": 1.55, "failures": [], "structure_relaxed_by_dft": {"cubic_cell_side_angstrom": 14.382, "positions_angstrom": {"In": [[1.215, 6.897, 9.945], [4.567, 5.487, 7.854], [8.534, 12.148, 8.219], [2.772, 4.319, 3.939], [11.68, 3.497, 11.556], [9.873, 1.363, 7.577], [6.346, 1.799, 10.379], [12.721, 4.004, 7.804], [3.043, 11.359, 13.956], [9.792, 7.781, 9.546], [1.876, 2.922, 9.217], [0.155, 6.442, 5.79], [0.107, 2.148, 5.362], [11.328, 10.865, 12.219], [7.766, 10.69, 3.595], [1.282, 10.328, 10.562], [8.156, 2.606, 14.237]], "Sb": [[9.998, 13.74, 4.468], [5.377, 0.183, 0.053], [4.985, 7.251, 1.231], [10.644, 7.169, 13.242], [5.867, 10.595, 10.964], [0.451, 2.156, 12.825], [8.868, 13.703, 12.729], [6.271, 6.955, 11.831], [6.706, 2.718, 6.431], [13.358, 11.661, 2.742], [13.573, 9.684, 7.652], [9.646, 8.364, 5.807], [10.891, 4.119, 2.604]], "Se": [[11.827, 8.506, 11.201], [6.745, 3.97, 8.772], [6.341, 13.451, 12.167], [13.888, 12.159, 10.168], [12.909, 6.036, 13.992], [4.245, 0.348, 9.13], [4.869, 8.551, 13.329], [12.918, 0.949, 2.074], [1.722, 9.03, 8.245], [7.548, 12.718, 5.399], [14.17, 1.828, 7.957], [7.307, 6.184, 0.385], [0.958, 8.283, 12.076], [2.301, 4.975, 6.496], [12.387, 1.381, 12.845], [3.126, 5.102, 10.097], [2.526, 0.839, 10.764], [7.663, 0.46, 1.227], [6.197, 5.201, 5.526], [1.746, 13.521, 0.256], [3.379, 11.755, 11.392], [13.479, 6.384, 8.452], [3.073, 7.869, 4.09], [10.107, 9.977, 7.908], [8.144, 8.678, 11.404], [6.056, 11.395, 8.59], [2.163, 1.848, 3.948], [12.949, 4.339, 5.2], [7.638, 0.382, 8.442], [5.001, 12.184, 1.272], [3.597, 1.872, 7.433], [8.694, 7.39, 1.917], [9.864, 12.483, 10.648], [4.669, 2.504, 12.307], [5.523, 14.02, 5.365], [7.084, 11.038, 1.098], [5.525, 7.911, 7.998], [10.327, 11.186, 4.071], [10.609, 3.308, 9.056], [2.269, 9.258, 0.879], [13.506, 8.739, 5.248], [7.133, 8.8, 5.216], [12.831, 0.295, 4.37], [1.314, 6.463, 3.228], [5.981, 3.859, 13.795], [12.585, 6.051, 1.936], [5.297, 4.645, 3.408], [10.85, 13.441, 6.945], [3.302, 5.85, 14.175], [3.313, 11.131, 6.247], [9.055, 5.796, 3.583], [1.307, 12.845, 2.458], [8.814, 1.759, 11.783], [4.588, 8.261, 10.126], [0.575, 3.522, 0.692], [10.202, 4.076, 0.163], [2.343, 9.922, 3.177], [2.91, 3.702, 0.807], [11.863, 13.353, 1.294], [1.928, 12.544, 7.492], [4.109, 12.441, 4.45], [13.599, 9.763, 0.969], [11.343, 9.124, 1.201], [13.521, 12.155, 12.527], [14.283, 4.096, 11.156], [9.405, 6.361, 7.432], [9.912, 5.431, 11.387], [10.063, 10.841, 0.152], [14.126, 12.15, 6.747], [9.13, 2.693, 5.465]]}}, "notes_on_the_results": {"why_null": "Values of youngs_modulus_gpa, bulk_modulus_gpa and shear_modulus_gpa that aren't known to be sound are left out."}, "run_times": ["melt and quench on a learned NEP in LAMMPS, and an anneal on PET-MAD-S 1.6, of which only 4 hot melts are used here, 6 runs (100 atoms): 1,182 to 1,535 s each on 4 vCPUs (AMD EPYC, Intel Xeon).", "r²SCAN+rVV10 dynamics in the DFT code, for one of a quench's four stages, 16 runs (100 atoms): 181 to 281 s each on one H100.", "r²SCAN+rVV10 relaxation, 4 runs (100 atoms): 247 to 371 s each on 8 vCPUs (Intel Xeon).", "r²SCAN optical spectrum and HSE06 levels in the DFT code, 4 runs (100 atoms): 129 to 170 s each on 16 vCPUs (AMD EPYC, Intel Xeon).", "r²SCAN+rVV10 elastic constants in the DFT code, with the ions' moves proposed by the learned potential PET-MAD-S 1.6, 4 runs (100 atoms): 172 to 370 s each on 16 vCPUs (AMD EPYC, Intel Xeon).", "r²SCAN response to a field in the DFT code, 4 runs (100 atoms): 21 to 28 s each on one H100.", "r²SCAN+rVV10 force constants in the DFT code, along moves proposed by the learned potential PET-MAD-S 1.6, 4 runs (100 atoms): 152 to 179 s each on 16 vCPUs (AMD EPYC, Intel Xeon)."]}